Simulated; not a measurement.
{"formula": "La3SbAsN", "space_group": "P2_1/m", "property": "Mössbauer parameters", "of": {"nucleus": "121Sb"}, "method": {"name": "r²SCAN+rVV10", "program": "dft", "known_error": "In our tests its isomer shifts missed 16 measured ones by 0.5 mm/s on average, and its quadrupole couplings missed 83 measured ones of various elements, three of them Sb's, by 10% in the median."}, "notes": ["The parameters are for atoms at rest. Velocities are for the γ ray of 37.13 keV. The coupling is eQVzz, for the ground level's tabulated quadrupole moment Q of −543 mb (Stone, IAEA, INDC(NDS)-0833, 2021).", "The isomer shift is against InSb, from the density at the nucleus by a straight line that is fitted to the measured shifts of 16 sites. In our tests that line put InSb itself at +0.47 mm/s, and not at zero. How well it ranks similar crystals hasn't been tested.", "Spin–orbit coupling is left out, which can move the gradients at and beside Sb. In our tests it moved some heavy elements' by next to nothing, and Bi's in Bi₂Se₃ by over half."], "caution": "The crystal's structure or ground state is in some doubt; see the notes after the results.", "structure": {"cell": {"a": 9.137, "b": 4.368, "c": 9.599, "beta": 101.66}, "sites": [["La", "2e", 0.0781, 0.25, 0.3401], ["La", "2e", 0.3393, 0.25, 0.9833], ["La", "2e", 0.6041, 0.25, 0.3369], ["Sb", "2e", 0.6834, 0.25, 0.7225], ["As", "2e", 0.153, 0.25, 0.6534], ["N", "2e", 0.5862, 0.25, 0.1014]], "relaxed_in": "r²SCAN+rVV10", "starting_structure": "a calculated one from the Alexandria database"}, "values": {"sites": {"Sb": {"isomer_shift_mm_per_s": 1.04, "quadrupole_coupling_mm_per_s": -4.93, "Vzz_1e21_V_per_m2": 11.2, "asymmetry": 0.15, "Vzz_axis": "at 83° to its shortest bond (to La)"}}}, "ground_state": {"method": "r²SCAN+rVV10", "program": "dft", "energy_above_hull_meV_per_atom": 114, "magnetic_order": "none"}, "notes_on_the_results": {"notes": ["By Löwdin's projections, Sb's valence shell holds 1.58 s and 4.02 p electrons, of which the p orbital along the axis of Vzz holds 1.35 electrons, and the two across it 1.33 each on average. These counts move charge from anions to cations, so they compare only between sites with like neighbours, and to about 0.03 electron. In our tests an imbalance of under 0.2 electron followed the gradient poorly. In a few test crystals an s electron was worth about −19 mm/s of shift, and a p electron +1.", "The remaining notes are on the crystal's structure and ground state.", "In r²SCAN+rVV10, a gap as narrow as this crystal's is often half the real one, or less."]}, "run_times": {"this_property": ["r²SCAN+rVV10 single point with electric field gradients, 2 runs (12 atoms): 18 s (252 k-points) and 35 s (528 k-points) on 16 vCPUs (AMD EPYC).", "r²SCAN+rVV10 single point (12 atoms, 252 k-points): 25 s on 16 vCPUs (AMD EPYC).", "Together these used 21 vCPU-minutes."]}}